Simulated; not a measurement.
{"formula": "Ta4Ir5Zn", "space_group": "P4/mmm", "property": "electric field gradients and quadrupole couplings", "method": {"name": "r²SCAN", "program": "our DFT code", "known_error": "In our tests on 74 crystals, 83 quadrupole couplings of various elements lay typically 10% from the measured ones, and within 25% four times in five, though small ones can be far off."}, "notes": ["The gradients are for atoms at rest. Vzz is the tensor's principal value of largest size. A coupling is the size of eQVzz/h, for the isotope's tabulated quadrupole moment Q (Stone, IAEA, INDC(NDS)-0833, 2021). A site's number counts its element's sites in the structure's order. The gradients are calculated with harder PAW data than usual, which can change the gradients at elements other than Ir by about a tenth.", "Spin–orbit coupling is left out, which can move the gradients at and beside Ta and Ir. In our tests it moved some heavy elements' by next to nothing, and Bi's in Bi₂Se₃ by over half."], "caution": "Some of these results are doubtful; see the notes after them.", "values": {"sites": {"Ta1": {"Vzz_1e21_V_per_m2": 5.06, "asymmetry": 0.0, "isotope": "181Ta", "quadrupole_coupling_size_MHz": 388, "highest_NQR_line_MHz": 83.0}, "Ta2": {"Vzz_1e21_V_per_m2": 2.6, "asymmetry": 0.0, "isotope": "181Ta", "quadrupole_coupling_size_MHz": 199, "highest_NQR_line_MHz": 42.7}, "Zn": {"Vzz_1e21_V_per_m2": 0.09, "asymmetry": 0.0, "isotope": "67Zn", "quadrupole_coupling_size_MHz": 0.251, "highest_NQR_line_MHz": 0.075}}}, "structure": {"cell": {"a": 2.894, "c": 18.404}, "sites": [["Ta", "2g", 0, 0, 0.1034], ["Ta", "2g", 0, 0, 0.3113], ["Ir", "1c", 0.5, 0.5, 0], ["Ir", "2h", 0.5, 0.5, 0.2071], ["Ir", "2h", 0.5, 0.5, 0.4088], ["Zn", "1b", 0, 0, 0.5]], "relaxed_in": "r²SCAN", "starting_structure": "a calculated one from the Alexandria database"}, "ground_state": {"method": "r²SCAN", "program": "our DFT code", "energy_above_hull_meV_per_atom": 54, "magnetic_order": "none"}, "notes_on_the_results": {"notes": ["At Ir1, a coarser mesh of k-points changes the gradient by 22%.", "At Ir2, a coarser mesh of k-points changes the gradient by 15%.", "By Löwdin's projections, Ir1's d orbitals hold 7.91 electrons, and dxy + dx²−y² − (dxz + dyz)/2 − dz² is 0.00, with z along the axis of Vzz; Ir2's d orbitals hold 7.92 electrons, and dxy + dx²−y² − (dxz + dyz)/2 − dz² is −0.04, with z along the axis of Vzz; Ir3's d orbitals hold 8.13 electrons, and dxy + dx²−y² − (dxz + dyz)/2 − dz² is −0.02, with z along the axis of Vzz. These counts move charge from anions to cations, so they compare only between sites with like neighbours, and to about 0.03 electron. A positive imbalance makes Vzz more positive, but uneven p orbitals, which aren't counted, often outweigh it.", "The gradient at Ir1, Ir2 and Ir3 is less sure than the known error says. In our repeats of gradients over 0.3 × 10²¹ V/m² that passed our other checks, our DFT code's and VASP's sizes differed by over a quarter at 17 of 48 sites of Ni and 12 of 44 of Ir, against 4% of all others.", "At Ta1, Ta2 and Zn, a coarser mesh of k-points may change the gradient by up to a quarter, or by 0.04 × 10²¹ V/m² where it is small."]}, "run_times": {"this_property": ["Our DFT code, r²SCAN single point with electric field gradients, 2 runs (10 atoms, 800 eV cutoff): 63 s (1,296 k-points) and 1.8 min (2,646 k-points) on 16 vCPUs (AMD EPYC).", "Our DFT code, r²SCAN single point (10 atoms, 576 k-points): 25 s on 4 vCPUs (AMD EPYC).", "Together these used 47 vCPU-minutes."]}}